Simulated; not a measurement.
{"formula": "C14H10N6O4Zn", "space_group": "Cc", "property": "effective masses", "method": {"name": "r²SCAN+rVV10 without spin–orbit coupling or phonons, as the bare bands' conductivity masses, averaged over each edge's carriers at 300 K", "program": "The DFT code and BoltzTraP2 26.3.1"}, "notes": ["A carrier's mass is the harmonic mean over directions.", "The distance to the next band is the least at one k-point, among the states within 0.1 eV of the edge.", "A density-of-states mass gives the effective density of states at 300 K, and can lie under the conductivity mass where a band isn't parabolic.", "Values are capped at 50 mₑ. A heavier mass is only rough, and the interpolation's noise can make it far too light.", "Coordinates of k are in the reciprocal axes of the conventional cell.", "The remaining notes are on the crystal's structure and ground state.", "The gap in r²SCAN+rVV10 is typically 20 to 30% too narrow, by our tests."], "caution": "Some of these results are doubtful; see the notes after them.", "structure": {"cell": {"a": 14.272, "b": 12.261, "c": 9.105, "beta": 108.39}, "sites": [["Zn", "4a", 0.0001, 0.1264, 0.0019], ["C", "4a", 0.0033, 0.3973, 0.1911], ["C", "4a", 0.0413, 0.0408, 0.3085], ["C", "4a", 0.0851, 0.2485, 0.6831], ["C", "4a", 0.1258, 0.3015, 0.5843], ["C", "4a", 0.1334, 0.2615, 0.8417], ["C", "4a", 0.2112, 0.3667, 0.6391], ["C", "4a", 0.2196, 0.3249, 0.8956], ["C", "4a", 0.26, 0.3797, 0.7952], ["C", "4a", 0.3184, 0.0126, 0.0885], ["C", "4a", 0.3298, 0.0911, 0.5327], ["C", "4a", 0.4012, 0.056, 0.1959], ["C", "4a", 0.4199, 0.1479, 0.5828], ["C", "4a", 0.4483, 0.4806, 0.2059], ["C", "4a", 0.4919, 0.0007, 0.7468], ["O", "4a", 0.0756, 0.0128, 0.4466], ["O", "4a", 0.0754, 0.1144, 0.2424], ["O", "4a", 0.4111, 0.4883, 0.5696], ["O", "4a", 0.4166, 0.403, 0.2681], ["N", "4a", 0.1126, 0.2233, 0.9697], ["N", "4a", 0.1799, 0.2578, 0.0943], ["N", "4a", 0.2443, 0.3185, 0.0527], ["N", "4a", 0.2689, 0.1593, 0.4273], ["N", "4a", 0.3151, 0.2504, 0.4124], ["N", "4a", 0.4058, 0.2452, 0.5052], ["H", "4a", 0.0186, 0.2006, 0.6398], ["H", "4a", 0.0542, 0.4624, 0.8315], ["H", "4a", 0.0731, 0.3543, 0.2269], ["H", "4a", 0.0906, 0.2931, 0.4608], ["H", "4a", 0.1964, 0.1481, 0.3586], ["H", "4a", 0.2401, 0.4069, 0.5563], ["H", "4a", 0.2483, 0.0549, 0.0505], ["H", "4a", 0.3046, 0.3505, 0.1377], ["H", "4a", 0.3245, 0.4308, 0.8394], ["H", "4a", 0.3969, 0.1367, 0.2421]], "relaxed_in": "r²SCAN+rVV10", "starting_structure": "a measured one from the Crystallography Open Database"}, "values": {"electron_mass_mₑ": 13, "electron_masses_by_direction_mₑ": {"along b": 7.9, "at 4° from a": 12, "at 4° from the normal to the ab plane": "over 50"}, "electron_density_of_states_mass_mₑ": 13, "effective_density_of_conduction_states_at_300_K_per_cm3": 1.2e+21, "conduction_bottom_at": "zone-boundary point k = (0.5, 0.5, 0)", "distance_to_the_next_conduction_band_eV": 0.0, "hole_mass_mₑ": 44, "hole_masses_by_direction_mₑ": {"at 6° from the normal to the bc plane": 33, "at 6° from c": 44, "along b": "over 50"}, "hole_density_of_states_mass_mₑ": 14, "effective_density_of_valence_states_at_300_K_per_cm3": 1.4e+21, "valence_top_at": "zone-boundary point k = (1, 0, 0)", "distance_to_the_next_valence_band_eV": 0.0}, "ground_state": {"method": "r²SCAN+rVV10", "program": "dft", "energy_above_hull_meV_per_atom": 236, "magnetic_order": "none"}, "notes_on_the_results": {"notes": ["Electrons, whose edge lies at the zone-boundary point k = (0.5, 0.5, 0): 7.93 mₑ along b, 11.5 at 4° from a and 84 at 4° from the normal to the ab plane, with a harmonic mean of 13.3. Their density-of-states mass, with all bands and valleys, is 12.9 mₑ. At the edge's own wavevector, the next band lies 0.14 eV higher. Among the states within 0.1 eV of the edge, that vertical distance falls to zero.", "Holes, whose edge lies at the zone-boundary point k = (1, 0, 0): 32.7 mₑ at 6° from the normal to the bc plane, 43.8 at 6° from c and 71 along b, with a harmonic mean of 44.4. Their density-of-states mass, with all bands and valleys, is 14.4 mₑ. At the edge's own wavevector, the next band lies 0.06 eV lower. Among the states within 0.1 eV of the edge, that vertical distance falls to zero.", "HSE06 puts the valence top at zone-boundary point k = (0.5, 0.5, −0.5), so the holes' masses may differ from these."], "on_the_method": {"known_error": "We have no test on bands as narrow as its electrons' and holes', whose masses depend strongly on the functional, and whose real carriers often hop as small polarons."}}, "run_times": {"this_property": ["r²SCAN+rVV10 single point with band energies, 6 runs (70 atoms, 12 k-points): from 12 s (bands at 1 k-point) to 3.8 min (bands at 320 k-points) on 16 vCPUs (AMD EPYC), summing to 12 min.", "BoltzTraP2, band interpolation and Boltzmann transport (70 atoms, 14 bands, 241 irreducible k-points): 4 s on 4 vCPUs (Intel Xeon).", "Together these used 3.3 vCPU-hours."]}}